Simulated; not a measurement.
{"formula": "PaSb2", "space_group": "P4/nmm", "property": "phonon-limited electrical resistivity", "method": {"name": "An attempt at harmonic phonons and their coupling to each spin's electrons by linear response in PBEsol, without spin–orbit coupling", "program": "dft", "known_error": "It leaves out magnons and disorder of the spins, and in our tests it gave 0.24 to 0.79 times the measured resistivities of seven magnets that are ordered at 300 K, and Fe's current a polarisation of 21%, against 77% measured in a film (arXiv:2412.20531), but no crystal in those tests has f electrons among its bands."}, "notes": ["It's in PBEsol since we don't run r²SCAN's linear response on magnets.", "The remaining notes are on the crystal's structure and ground state.", "Few compounds of Pa have been made, so a missing competing phase is likelier than usual.", "A partly filled 5f shell has several states in r²SCAN, and a calculation can end in one that is up to 0.1 eV per atom above the lowest, with another gap and another ranking of the magnetic orders. In our tests, r²SCAN's volumes for metals with moments on uranium, plutonium or americium ran from 6% too small to 15% too large.", "The ground state's moments on protactinium are the spins alone, without the orbital moments that spin–orbit coupling brings. The real moments on protactinium, and their order, may be quite different, and in many such metals they vanish.", "DFT can miss strong correlation in the 5f bands of protactinium, so the real states at the Fermi level may be quite different."], "caution": "The crystal's structure or ground state is in some doubt; see the notes after the results.", "structure": {"origin_choice": 2, "cell": {"a": 4.309, "c": 8.733}, "sites": [["Pa", "2c", 0.25, 0.25, 0.2754], ["Sb", "2a", 0.75, 0.25, 0], ["Sb", "2c", 0.25, 0.25, 0.6371]], "relaxed_in": "r²SCAN+rVV10", "starting_structure": "a calculated one from the Materials Project"}, "values": {"resistivity_300K_microohm_cm": null}, "ground_state": {"method": "r²SCAN+rVV10", "program": "dft", "energy_above_hull_meV_per_atom": 0, "magnetic_order": "antiferromagnetic", "kind_of_order_is_decided_in_this_method": false}, "notes_on_the_results": {"notes": ["No value is given. PBEsol loses its moments, so the response would be of another state than the ground state's. Either state may be the real one. PBEsol treats the f electrons of Pa as ordinary band electrons, which is wrong where they are nearly localised.", "The remaining notes are on the crystal's structure and ground state.", "The magnetic order is undecided, since the lowest states are too close to rank with confidence. Only some starts reach its moments, and DFT often gives such a metal moments that the real one lacks, so this one's may not be real.", "Spin–orbit coupling takes the ground state's density of states at the Fermi level from 0.78 to 1.02 per eV per atom. So large a change may come from a sharp peak, and is then unreliable.", "The moments vanish in a run with spin–orbit coupling, so the magnetic order that is given may exist only without it."]}, "run_times": {"this_property": ["PBEsol single point, 3 runs (12 atoms): from 11 s (32 k-points, spin-polarised) to 28 s (256 k-points, spin-polarised) on 4 vCPUs (Intel Xeon), summing to 64 s.", "PBEsol relaxation (12 atoms, 144 k-points, 5 steps): 26 s on 4 vCPUs (Intel Xeon).", "Together these used 6.0 vCPU-minutes."]}}